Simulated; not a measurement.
{"formula": "YBiO2I2", "space_group": "P4mm", "property": "refractive index and optical absorption", "method": {"name": "r²SCAN with spin–orbit coupling, by independent particles, with the shift that would give HSE06's gap without the coupling, and without excitons, local fields or phonons", "program": "dft", "known_error": "In our tests it missed 15 measured gaps of compounds of Tl, Pb or Bi by 0.4 eV on average, mostly too low, and eight refractive indices were 4% too high."}, "notes": ["Each transition is smeared by 0.1 eV, which limits how well an onset is placed.", "Local fields would lower the index and the absorption most for light polarised perpendicular to its layers. In our tests on four layered semiconductors, that index less the one within the layers was 0.2 to 0.6 too high, so a large birefringence may be half the real one, and a small one many times too small or of the wrong sign.", "The remaining notes are on the crystal's structure and ground state.", "Without spin–orbit coupling, a wide gap in r²SCAN+rVV10 of an oxide of Bi is typically within about 10% of the measured edge of absorption.", "With spin–orbit coupling a gap in r²SCAN+rVV10 is usually too narrow, so it needn't be nearer the real one than the gap without."], "values": {"refractive_index_at_long_wavelengths": 2.47, "electronic_permittivity": 6.09, "refractive_index_at_589_nm": 2.69, "refractive_index_at_589_nm_by_polarisation": {"across c": 2.78, "along c": 2.5}, "birefringence_at_long_wavelengths": 0.188, "birefringence_at_589_nm": 0.271, "abbe_number": null, "onset_of_direct_absorption_at_1_per_μm_eV": 2.42, "onset_above_band_gap_eV": 0.3, "onset_of_direct_absorption_at_10_per_μm_eV": 3.0, "direct_absorption_at_589_nm_per_μm": 0, "efficiency_of_an_ideal_solar_cell_0.5_μm_thick_by_direct_absorption_percent": 12.1}, "structure": {"cell": {"a": 3.955, "c": 9.221}, "sites": [["Y", "1a", 0, 0, 0], ["Bi", "1b", 0.5, 0.5, 0.25], ["O", "2c", 0.5, 0, 0.1173], ["I", "1a", 0, 0, 0.4543], ["I", "1b", 0.5, 0.5, 0.7989]], "relaxed_in": "r²SCAN+rVV10", "starting_structure": "a calculated one from the Open Quantum Materials Database"}, "ground_state": {"method": "r²SCAN+rVV10", "program": "dft", "energy_above_hull_meV_per_atom": 20, "magnetic_order": "none"}, "notes_on_the_results": {"notes": ["Every transition is moved up by 0.43 eV, which without the coupling would make the least direct gap 3.12 eV, as in HSE06. The coupling narrows r²SCAN's least direct gap by 0.75 eV, to 1.94 eV, which the shift makes 2.36 eV. It narrows r²SCAN's band gap by 0.53 eV, and the same change turns the 2.65 eV in HSE06 into 2.12 eV.", "Some polarisation reaches 1 per μm at 2.39 eV, and at 2.59 eV all of them do, a spread of 0.20 eV. By axis, it is first reached at 2.39 eV across c and 2.59 eV along c.", "Up to 9 eV, the mean ε₂, smoothed by 0.1 eV, has peaks of 4.5 at 3.8 eV and 8.5 at 6.1 eV.", "The mean index rises by 0.2742 from 656 to 486 nm, for an Abbe number of 6.2, which doesn't count, since the crystal absorbs at or near those wavelengths.", "Sunlight (AM1.5G) offers 12.0 mA/cm² above the band gap of 2.12 eV, of which a film 500 nm thick on a mirror, with no reflection at its front, absorbs 7.3 by direct transitions. With only the radiative loss of a perfect absorber with that gap, a film's efficiency would be 12.1%.", "Without the coupling, by the same functional and shift, absorption would reach 1 per μm at 3.13 eV, which is 0.48 eV above its band gap of 2.65 eV; the spread between polarisations would be 0.14 eV; the index at 589 nm would be 2.53; the Abbe number would be 13.7; a film's efficiency would be 2.6%."]}, "run_times": {"this_property": ["r²SCAN single point, 2 runs (6 atoms): 8 s (64 k-points) and 13 s (256 k-points) on 4 vCPUs (Intel Xeon).", "r²SCAN single point with band energies, 2 runs (6 atoms, 64 k-points): 11 s (bands at 21 k-points) and 17 s (bands at 63 k-points) on 4 vCPUs (Intel Xeon).", "HSE06 single point (6 atoms, 64 k-points): 21 s on 16 vCPUs (Intel Xeon).", "r²SCAN+SOC single point with band energies (6 atoms, 64 k-points, with a search for the band edges over many further k-points): 12 s on 16 vCPUs (Intel Xeon).", "r²SCAN+SOC single point with independent-particle optics (6 atoms, 128 k-points, 16,000-point k-mesh for the optics, 138 bands): 13 min on 16 vCPUs (Intel Xeon).", "r²SCAN single point with independent-particle optics (6 atoms, 128 k-points, 16,000-point k-mesh for the optics, 69 bands): 93 s on 16 vCPUs (AMD EPYC).", "r²SCAN single point with independent-particle optics (6 atoms, 100 k-points, 50-point k-mesh for the optics, 69 bands, k·p interpolation between the k-points): 47 s on 4 vCPUs (Intel Xeon).", "Together these used 4.0 vCPU-hours."]}}